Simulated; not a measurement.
{"formula": "ZnGa5Bi", "space_group": "P4/mmm", "property": "plasma frequency and Fermi velocity", "method": {"name": "r²SCAN", "program": "The DFT code and BoltzTraP2 26.3.1", "known_error": "In our tests on 28 metals, its plasma frequencies missed the measured ones by 13% in the median and were mostly too high, most of all in the magnets Fe and FeSn, at 1.7 and 2.6 times the measured."}, "notes": ["BoltzTraP2 interpolated the bands from 2295 irreducible k-points. The sums over the Fermi surface are at 300 K, without spin–orbit coupling. The plasma frequency is Drude's, unscreened. All electrons are taken to have one mean free path λ, which isn't calculated. Correlations that make electrons heavier are left out."], "structure": {"cell": {"a": 4.059, "c": 8.638}, "sites": [["Zn", "1a", 0, 0, 0], ["Ga", "1c", 0.5, 0.5, 0], ["Ga", "4i", 0, 0.5, 0.2321], ["Bi", "1d", 0.5, 0.5, 0.5]], "relaxed_in": "r²SCAN", "starting_structure": "a calculated one from the Alexandria database"}, "values": {"plasma_frequency_eV": 8.52, "rms_fermi_velocity_1e5_m_per_s": 12.3, "resistivity_times_mean_free_path_1e-16_ohm_m2": 8.79, "lowest_plasma_frequency_eV": 8.09, "highest_plasma_frequency_eV": 9.31, "resistivity_times_mean_free_path_along_best_axis_1e-16_ohm_m2": 7.42, "resistivity_times_mean_free_path_along_worst_axis_1e-16_ohm_m2": 9.68}, "ground_state": {"method": "r²SCAN", "program": "dft", "energy_above_hull_meV_per_atom": 164, "magnetic_order": "none"}, "notes_on_the_results": {"notes": ["The plasma frequency is 8.09 eV in the ab plane and 9.31 along c, with a root mean square of 8.52. On their own k-mesh, these sums have 0.37 states per eV and atom at the Fermi level.", "The resistivity times λ is 9.68 × 10⁻¹⁶ Ω m² in the ab plane and 7.42 along c, with a harmonic mean of 8.79."]}, "run_times": {"this_property": ["r²SCAN single point with band energies, 2 runs (7 atoms, 294 k-points): 11 s (bands at 65 k-points) and 12 s (bands at 147 k-points) on 4 vCPUs (AMD EPYC).", "r²SCAN single point with band energies, 7 runs (7 atoms, 294 k-points): from 8 s (bands at 320 k-points) to 26 s (bands at 2,295 k-points) on 16 vCPUs (AMD EPYC), summing to 87 s.", "BoltzTraP2, band interpolation and Boltzmann transport, 5 runs (7 atoms, 6 bands): from 14 s (360 irreducible k-points) to 54 s (2,295 irreducible k-points) on 4 vCPUs (AMD EPYC), summing to 1.9 min.", "Together these used 33 vCPU-minutes."]}}